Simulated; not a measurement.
{"formula": "Y5RhIn4", "space_group": "P4/mmm", "property": "a calculation that gave no result", "of": {"calculation": "magnetocrystalline anisotropy", "settings": {"functional": "r2SCAN", "self-consistent": false}}, "method": {"name": "magnetocrystalline anisotropy, for the crystal as relaxed in r²SCAN", "program": "dft"}, "caution": "The crystal's structure or ground state is in some doubt; see the notes after the results.", "structure": {"cell": {"a": 3.471, "c": 20.889}, "sites": [["Y", "1a", 0, 0, 0], ["Y", "2g", 0, 0, 0.2092], ["Y", "2g", 0, 0, 0.4201], ["Rh", "1d", 0.5, 0.5, 0.5], ["In", "2h", 0.5, 0.5, 0.1044], ["In", "2h", 0.5, 0.5, 0.3124]], "relaxed_in": "r²SCAN", "starting_structure": "a calculated one from the Alexandria database"}, "ground_state": {"method": "r²SCAN", "program": "dft", "energy_above_hull_meV_per_atom": 44, "magnetic_order": "ferrimagnetic", "kind_of_order_is_decided_in_this_method": false}, "notes_on_the_results": {"notes": ["The anisotropy is not settled, since the spins' response to spin–orbit coupling could not be solved.", "The remaining notes are on the crystal's structure and ground state.", "The magnetic order is undecided, since the lowest states are too close to rank with confidence. DFT often gives a metal weak moments that the real one lacks, so this one's may not be real."]}, "run_times": {"this_calculation": ["r²SCAN single point with force-theorem magnetic anisotropy, stopped by an error (10 atoms, 162 k-points, spin-polarised): 41 s on 16 vCPUs (AMD EPYC)."]}}